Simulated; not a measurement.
{"formula": "SrCaYBiO6", "space_group": "P-1", "property": "surface energy and band edges", "of": {"face": "(0 0 1)", "terminations": ["SrCaO2, with O at 1.55 Å beneath it as cut", "2 O, with YBi at 0.47 Å beneath it as cut"]}, "method": {"name": "r²SCAN on a slab, with HSE06 for the band edges that are marked so", "program": "dft", "known_error": "In our tests on ten faces, ionisation energies were on average 0.4 eV off in HSE06 and 0.8 in r²SCAN, and up to 1.1 and 1.7 too low (MgO), and seven faces' affinities 0.3 and 0.4 eV off on average, and up to 0.9 and 1.2; the surface energy is untested."}, "notes": ["The band edges are the crystal's own, and leave out the face's states in the gap, which either side may hold.", "The cut breaks 8.7 Sr–O (2.49 to 2.93 Å), 5.8 Ca–O (2.39 to 2.77 Å), 2.9 Bi–O (2.12 Å) and 2.9 Y–O (2.24 Å) bonds per nm², besides 2.9 Ca–O (3.01 Å) contacts, for the two new faces together.", "The slab's two sides differ, so its energy and stress are their means, and any pair of numbers is in the order of the terminations.", "The slab is bare and stoichiometric. A learned potential (PET-OMat) chose its cut and starting positions, from which r²SCAN relaxed it, with its middle held. A reconstruction may have been missed.", "The remaining notes are on the crystal's structure and ground state.", "The gap in r²SCAN is typically 20 to 30% too narrow, by our tests."], "caution": "The crystal's structure or ground state is in some doubt; see the notes after the results.", "values": {"mean_surface_energy_J_per_m2": 1.11, "ionisation_energy_eV": [5.01, 5.96], "electron_affinity_eV": [2.26, 3.21], "ionisation_energy_hse06_eV": [5.78, 6.65], "electron_affinity_hse06_eV": [1.96, 2.84], "filled_surface_states_above_valence_top_eV": 0.49, "empty_surface_states_below_conduction_bottom_eV": 0.76, "mean_tensile_surface_stress_averaged_over_directions_N_per_m": 0.5, "outer_atoms_move_out_from_slab_middle_A": [{"O": -0.04, "Ca": -0.35, "Sr": -0.07}, {"O": -0.12}]}, "structure": {"cell": {"a": 5.788, "b": 5.964, "c": 8.309, "alpha": 90.01, "beta": 89.86, "gamma": 89.89}, "sites": [["Sr", "2i", 0.0106, 0.5501, 0.2491], ["Ca", "2i", 0.4864, 0.0485, 0.2502], ["Y", "1a", 0, 0, 0], ["Y", "1h", 0.5, 0.5, 0.5], ["Bi", "1b", 0, 0, 0.5], ["Bi", "1e", 0.5, 0.5, 0], ["O", "2i", 0.1164, 0.0294, 0.7406], ["O", "2i", 0.1903, 0.2895, 0.4474], ["O", "2i", 0.2052, 0.3071, 0.045], ["O", "2i", 0.294, 0.8091, 0.4384], ["O", "2i", 0.3154, 0.7948, 0.063], ["O", "2i", 0.4062, 0.5585, 0.7589]], "relaxed_in": "r²SCAN", "starting_structure": "a calculated one from the Materials Project", "slab": {"atoms": 60, "thickness_A": 24.9, "surface_cell": {"a": 5.79, "b": 5.96, "gamma": 89.9}}}, "ground_state": {"method": "r²SCAN", "program": "dft", "energy_above_hull_meV_per_atom": 3, "magnetic_order": "none"}, "notes_on_the_results": {"notes": ["The values leave out spin–orbit coupling, which takes the crystal's gap from 2.75 to 2.79 eV, and can move both band edges.", "The remaining notes are on the crystal's structure and ground state.", "Learned potentials relaxed some other structures of this formula and put them higher, and DFT didn't calculate them, so one may still be lower."]}, "run_times": {"this_property": ["The learned potential PET-OMat, first guess at the structure, which DFT may not use (20 atoms): 9 s on 4 vCPUs (Intel Xeon).", "The learned potential PET-OMat, screening and relaxations of candidate slabs, 3 runs (at most 128 atoms): from 2.5 min (1 face) to 11 min (15 faces) on 16 vCPUs, summing to 17 min.", "r²SCAN single point, 21 runs: from 5 s (20 atoms, 60 k-points) to 6.2 min (120 atoms, 35 k-points, cell with vacuum) on 16 vCPUs (AMD EPYC), summing to 23 min.", "r²SCAN single point, 2 runs: 18 s (20 atoms, 48 k-points) and 88 s (40 atoms, 16 k-points, cell with vacuum) on 4 vCPUs (Intel Xeon 6975P-C).", "r²SCAN relaxation in a fixed cell (40 atoms, 9 k-points, cell with vacuum, 7 steps): 40 s on 16 vCPUs (AMD EPYC).", "r²SCAN relaxation in a fixed cell, 5 runs (cell with vacuum): from 25 s (40 atoms, 6 k-points, 5 steps) to 42 s (60 atoms, 6 k-points, 8 steps) on 16 vCPUs (AMD EPYC), summing to 2.6 min.", "r²SCAN single point with band energies, 3 runs (60 atoms, cell with vacuum): from 76 s to 92 s (both of those: 12 k-points, bands at 29 k-points) on 16 vCPUs (AMD EPYC), summing to 4.3 min.", "r²SCAN single point with band energies, 2 runs (20 atoms, bands at 1 k-point): 15 s (32 k-points) and 16 s (24 k-points) on 4 vCPUs (AMD EPYC).", "HSE06 single point (20 atoms, 32 k-points): 15 s on 16 vCPUs (AMD EPYC).", "HSE06 single point, 3 runs (40 atoms, cell with vacuum): from 46 s (6 k-points) to 75 s (9 k-points) on 16 vCPUs (AMD EPYC), summing to 2.9 min.", "Together these used 14 vCPU-hours.", "These runs were for 5 cuts of its faces together."]}}